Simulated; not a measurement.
{"formula": "Tl3PS4", "space_group": "Pnma", "property": "the gap and the moments in a hybrid functional", "method": {"name": "a hybrid functional, starting from the crystal as relaxed in r²SCAN+rVV10", "program": "dft", "settings": {"hybrid": "r2SCAN0"}, "run_in": "r²SCAN0", "as_run": ["The DFT code calculated the crystal as relaxed in r²SCAN+rVV10, with no atom moved, in r²SCAN0, which has 25% exact exchange at every range, with the rest of exchange and correlation from r²SCAN."], "in_general": "Bands and any moments are made self-consistent in the hybrid from the ground state's magnetic order, with atoms held and without spin–orbit coupling. The less a crystal screens, the more exact exchange it needs. In our tests against 125 nonmagnetic solids' measured gaps, HSE06 was mostly nearer where PBE0 gave under 5 eV, which averaged 0.5 too wide. PBE0 was nearer above. Beyond 6.5 eV both fell short. The DFT code gives the levels and the moments, and our own scripts find the band edges among them.", "caveats": ["Spin–orbit coupling, which is left out, may narrow this gap. In our tests on 202 insulators with thallium, pooled over methods from PBE and r²SCAN to hybrids and G₀W₀, it took 0.15 eV off the gap in the median, and up to 1.0."]}, "notes": ["The DFT code calculated the crystal as relaxed in r²SCAN+rVV10, with no atom moved, in r²SCAN0, which has 25% exact exchange at every range, with the rest of exchange and correlation from r²SCAN."], "values": {"band_gap_by_r²SCAN0_in_eV": 3.5}, "structure": {"cell": {"a": 8.758, "b": 10.754, "c": 8.992}, "sites": [["Tl", "4c", 0.1172, 0.25, 0.1114], ["Tl", "8d", 0.0571, 0.5474, 0.3029], ["P", "4c", 0.2222, 0.25, 0.5284], ["S", "4c", 0.0068, 0.25, 0.4396], ["S", "4c", 0.2003, 0.25, 0.7576], ["S", "8d", 0.161, 0.5939, 0.9659]], "relaxed_in": "r²SCAN+rVV10", "starting_structure": "a measured one from the Crystallography Open Database"}, "notes_on_the_results": {"notes": ["Band gap (r²SCAN0): 3.50 eV, direct, at a point near k = (0, 0, 0.17). The valence bands are as high at Γ, to within 0.01 eV. Spin–orbit coupling, which is left out, may narrow this gap. In our tests on 202 insulators with thallium, pooled over methods from PBE and r²SCAN to hybrids and G₀W₀, it took 0.15 eV off the gap in the median, and up to 1.0. r²SCAN+rVV10's own gap is 2.20 eV, and direct. Here k is in the reciprocal axes of the conventional cell."]}, "run_times": {"this_calculation": ["r²SCAN0 single point with band energies (32 atoms, 8 k-points, bands at 7 k-points): 48 s on 32 vCPUs (AMD EPYC)."]}}